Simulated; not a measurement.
{"subject": "Segregation of P in place of Si to the coincidence interface of tetragonal WSi2(110) with Ta-terminated WC-type TaN(0001)", "series": ["Guests in place of Si at the coincidence interface of tetragonal WSi2(110) with Ta-terminated WC-type TaN(0001), in which the guest changes", "P in place of Si at the interfaces of WSi2 (C11b), in which the other material or the faces that meet changes"], "method": "Plane-wave PAW r²SCAN, at a cutoff of 510 eV, with no spin–orbit coupling, zero-point energy or entropy. The periodic cell has 135 sites and one guest for every 0.71 nm² of the interface, 9.0 Å from its images. Its size is fixed, and its second interface, whose atoms are held, is 13.7 Å away across the WSi2. The learned potential PET-MAD proposed forms at the interface from 80 starts. r²SCAN relaxed 8 of those forms, mostly the likeliest to be lowest. The perfect crystal, in a cell of 81 sites, was searched likewise. Throughout, the perfect crystal included, the guest replaces one Si atom. It may prefer another sort of site, which isn't compared here. A guest beside a vacancy wasn't tried, and a large one may lie lower there. Nor was it tried on the sites of the TaN or inside that, where it may lie lower. Relaxations ran to 0.015 eV/Å, looser than the program's default, on 6 k-points with a Gaussian smearing of 0.25 eV. Each energy is a single point on 34 k-points, at a smearing of 0.15 eV, with a search for lower electronic states, extrapolated to no smearing. In those the program solves a few k-points and interpolates to the rest, which isn't its default, and the search's trials take a coarser mesh. The other cells' meshes are about as dense. The other methods are such single points on r²SCAN's lowest structures, scaled to their own volume of WSi2: PBEsol (480 eV, lengths × 0.9988) and RPBE (480 eV, lengths × 1.011). Neighbours are an element's atoms up to 1.25 times as far as its nearest. A segregation energy is a form's energy less that of the guest's lowest form in the perfect crystal, so a negative one means that the interface binds it. The perfect crystal's lowest form was also relaxed in r²SCAN in a cell of 432 sites. That changes its lowest energy by -0.05 eV in r²SCAN, -0.03 eV in PBEsol and -0.03 eV in RPBE, and the segregation energies count from there. Whether the guest would dissolve or precipitate isn't tested.", "known_errors": "In our tests on 6 cases at interfaces, twice the area moved the lowest segregation energy by 0.04 eV on average (8% of the mean size, and at most 0.11 eV), and the change in the work of separation by 0.07 eV on average (8% of the mean size, and at most 0.18 eV). Harder searches on other potentials found a form over 0.05 eV lower, in the bulk or at the interface, in none of 20 random cases, and on the faces in 4 of 20. None of those tests had a compound wire or SiO2. In MoSi2 and WSi2 a defect's energy can converge slowly with the cell's size. So a weak binding's sign may differ at a lower coverage. ", "lab_check": "Too few measurements could be compared to pass or fail our segregation energies at interfaces. Against the only one, a loosely measured enthalpy at Al's interface with Al₂O₃, r²SCAN bound the guest too weakly, by 57% of the measured size.", "clean_interface": {"method": "r²SCAN", "surface_cells_of_wire_and_partner": [4, 9], "angle_between_their_shortest_lattice_vectors_deg": 0.2, "wire_strain_percent": 0, "partner_principal_strains_percent": [3.1, 2.3], "wire_thickness_A": 13.7, "partner_thickness_A": 11.0, "wire_atoms_in_a_full_layer": 12, "wire_atoms_added_at_the_interface": 0, "wires_outer_layers": [{"atoms": 12, "spacing_from_the_partners_first_layer_A": 2.37}], "pairs_across_the_interface": {"Si-N": {"shortest_A": 3.71}, "Si-Ta": {"shortest_A": 2.53, "within_3.37_A": {"pairs_per_nm2": 26.8, "mean_A": 2.85}}, "W-N": {"shortest_A": 3.86}, "W-Ta": {"shortest_A": 2.58, "within_3.98_A": {"pairs_per_nm2": 24.0, "mean_A": 3.27}}}, "work_of_separation_J_m2": 4.76, "work_of_parting_one_layer_within_the_wire_J_m2": 4.04, "found_by": "learned potentials' searches over translations and the number of the wire's formula units, with the lowest forms relaxed in r²SCAN. The orientation and termination were chosen, and the interface was kept sharp."}, "in_the_perfect_crystal": [{"form": "in place of Si", "r²SCAN": {"site_without_the_guest": {"neighbours": "9 Si at a mean 2.88 Å and 5 W at a mean 2.61 Å", "Voronoi_volume_A3": 13.4}, "guest_to_neighbours_A": {"W": [2.56, 2.56, 2.56, 2.56, 2.62], "Si": [2.59, 2.67, 2.67, 2.67, 2.67, 3.22, 3.22, 3.22, 3.22]}, "guest_Voronoi_volume_A3": 13.4, "largest_move_of_the_host_A": 0.05, "guest_Bader_charge_e": -0.78}}], "at_the_interface": [{"form": "in place of Si, 1.4 Å from the plane", "such_places_per_nm2": 1.41, "r²SCAN": {"site_without_the_guest": {"neighbours": "4 W at a mean 2.58 Å, 6 Si at a mean 2.72 Å and 1 Ta at a mean 2.53 Å", "Voronoi_volume_A3": 13.3}, "guest_to_neighbours_A": {"W": [2.44, 2.55, 2.57, 2.67], "Ta": [2.47], "Si": [2.5, 2.55, 2.61, 2.73, 3.08, 3.11]}, "guest_Voronoi_volume_A3": 13.3, "largest_move_of_the_host_A": 0.07, "guest_Bader_charge_e": -1.01, "segregation_energy_eV": -0.6}}, {"form": "in place of Si, 1.4 Å from the plane", "such_places_per_nm2": 1.41, "r²SCAN": {"site_without_the_guest": {"neighbours": "4 W at a mean 2.58 Å, 6 Si at a mean 2.74 Å and 1 Ta at a mean 2.53 Å", "Voronoi_volume_A3": 13.4}, "guest_to_neighbours_A": {"W": [2.46, 2.51, 2.54, 2.7], "Ta": [2.47], "Si": [2.53, 2.62, 2.62, 2.7, 3.08, 3.14]}, "guest_Voronoi_volume_A3": 13.4, "largest_move_of_the_host_A": 0.06, "guest_Bader_charge_e": -0.97, "segregation_energy_eV": -0.58}}, {"form": "in place of Si, 1.1 Å from the plane", "such_places_per_nm2": 1.41, "r²SCAN": {"site_without_the_guest": {"neighbours": "4 Si at a mean 2.67 Å, 4 W at a mean 2.60 Å and 3 Ta at a mean 2.86 Å", "Voronoi_volume_A3": 14.0}, "guest_to_neighbours_A": {"W": [2.48, 2.51, 2.58, 2.73], "Si": [2.56, 2.69, 2.75, 2.83], "Ta": [2.65, 2.69, 3.17]}, "guest_Voronoi_volume_A3": 13.9, "largest_move_of_the_host_A": 0.08, "guest_Bader_charge_e": -1.0, "segregation_energy_eV": -0.24}}, {"form": "in place of Si, 3.4 Å from the plane", "such_places_per_nm2": 1.41, "r²SCAN": {"site_without_the_guest": {"neighbours": "5 W at a mean 2.61 Å and 5 Si at a mean 2.64 Å", "Voronoi_volume_A3": 13.6}, "guest_to_neighbours_A": {"W": [2.52, 2.56, 2.58, 2.6, 2.61], "Si": [2.6, 2.66, 2.66, 2.72, 2.78, 3.24, 3.24]}, "guest_Voronoi_volume_A3": 13.7, "largest_move_of_the_host_A": 0.07, "guest_Bader_charge_e": -0.79, "segregation_energy_eV": -0.2}}, {"form": "in place of Si, 3.5 Å from the plane", "such_places_per_nm2": 1.41, "r²SCAN": {"site_without_the_guest": {"neighbours": "5 W at a mean 2.60 Å and 7 Si at a mean 2.80 Å", "Voronoi_volume_A3": 13.5}, "guest_to_neighbours_A": {"W": [2.48, 2.57, 2.58, 2.59, 2.59], "Si": [2.61, 2.64, 2.66, 2.69, 2.79, 3.23, 3.23]}, "guest_Voronoi_volume_A3": 13.6, "largest_move_of_the_host_A": 0.07, "guest_Bader_charge_e": -0.78, "segregation_energy_eV": -0.17}}, {"form": "in place of Si, 1.1 Å from the plane", "such_places_per_nm2": 1.41, "r²SCAN": {"site_without_the_guest": {"neighbours": "4 W at a mean 2.62 Å, 4 Si at a mean 2.64 Å and 2 Ta at a mean 2.77 Å", "Voronoi_volume_A3": 14.3}, "guest_to_neighbours_A": {"W": [2.54, 2.55, 2.59, 2.62], "Ta": [2.58, 3.07], "Si": [2.64, 2.64, 2.66, 2.7, 3.21, 3.25]}, "guest_Voronoi_volume_A3": 14.2, "largest_move_of_the_host_A": 0.11, "guest_Bader_charge_e": -0.9, "segregation_energy_eV": -0.16}}, {"form": "in place of Si, 3.5 Å from the plane (the tightest site)", "such_places_per_nm2": 1.41, "r²SCAN": {"site_without_the_guest": {"neighbours": "5 Si at a mean 2.58 Å and 5 W at a mean 2.60 Å", "Voronoi_volume_A3": 13.1}, "guest_to_neighbours_A": {"Si": [2.5, 2.58, 2.66, 2.66, 2.69], "W": [2.52, 2.55, 2.56, 2.57, 2.64]}, "guest_Voronoi_volume_A3": 13.2, "largest_move_of_the_host_A": 0.07, "guest_Bader_charge_e": -0.82, "segregation_energy_eV": -0.1}}, {"form": "in place of Si, 1.1 Å from the plane (the roomiest site)", "such_places_per_nm2": 1.41, "r²SCAN": {"site_without_the_guest": {"neighbours": "4 Si at a mean 2.64 Å, 4 W at a mean 2.67 Å and 2 Ta at a mean 2.77 Å", "Voronoi_volume_A3": 14.6}, "guest_to_neighbours_A": {"W": [2.53, 2.64, 2.67, 2.7], "Si": [2.55, 2.68, 2.75, 2.75], "Ta": [2.56, 2.91]}, "guest_Voronoi_volume_A3": 14.5, "largest_move_of_the_host_A": 0.11, "guest_Bader_charge_e": -0.9, "segregation_energy_eV": 0.06}}], "lowest_form": {"segregation_energy_eV": {"r²SCAN": -0.6, "PBEsol": -0.59, "RPBE": -0.59}, "agreement": "The methods agree on the sign. In r²SCAN, PBEsol and RPBE the interface binds the guest. They span 0.01 eV, or 2% of the largest."}, "cohesion": {"method": "The cell is parted between its two materials by 13 Å of vacuum, with a dipole correction, and relaxed. The change in the work of separation is the guest's energy on the faces less that in its lowest form at the interface (Rice and Wang's measure), so a positive one strengthens it and a negative one embrittles it. This is ideal brittle parting, with no plasticity, and it matters only as far as the guest gathers there. r²SCAN relaxed 3 of the potential's forms on the faces. The two materials stay joined at the cell's second interface.", "lab_check": "This sort missed its lab check, of the sign of a guest's effect on adhesion. With the guest in the lowest form that counted on either face, r²SCAN (in some cases r²SCAN+rVV10) had the right sign in 12 of 13 cases where it lowers a measured adhesion, and in 6 of 11 where it raises one (3 of 11 before we found values on oxides' faces unsound, and stopped counting them). With the guest kept on the wire's face those were 9 of 13 and 9 of 11. Most of the measurements are loose, and a bare face can be far more reactive than a real one.", "doubts": ["Some of these results are doubtful; see the notes after them."], "with_the_guest_on_the_face_of_the_wire": {"form": "in place of Si, in the outermost plane of the face of WSi2", "r²SCAN": {"site_without_the_guest": {"neighbours": "4 Si at a mean 2.62 Å and 4 W at a mean 2.62 Å"}, "guest_to_neighbours_A": {"W": [2.52, 2.52, 2.59, 2.65], "Si": [2.54, 2.69, 2.75, 2.75]}, "largest_move_of_the_host_A": 0.1, "guest_Bader_charge_e": -0.75, "change_in_work_function_eV": 0.04, "segregation_energy_eV": -0.64}, "change_in_work_of_separation_eV_per_guest": {"r²SCAN": -0.03, "PBEsol": -0.01, "RPBE": -0.1}, "at_this_coverage": {"r²SCAN": {"J_m2": -0.01, "percent_of_the_clean_work": -0.1}}, "agreement": "In RPBE it lowers the work of this parting, which isn't the easiest. In r²SCAN and PBEsol the value is within 0.05 eV of zero. They span 0.09 eV, or 90% of the largest."}, "with_the_guest_on_the_face_of_the_other_material": {"form": "1.8 Å beyond the outermost plane of the face of TaN, with one Si site left empty on the other face", "r²SCAN": {"site_without_the_guest": {"neighbours": "4 Si at a mean 2.62 Å and 4 W at a mean 2.62 Å"}, "guest_to_neighbours_A": {"Ta": [2.48, 2.48, 2.52], "N": [3.2]}, "largest_move_of_the_host_A": 0.07, "guest_Bader_charge_e": -1.09, "change_in_work_function_eV": 0.22, "segregation_energy_eV": -2.05}, "change_in_work_of_separation_eV_per_guest": {"r²SCAN": -1.45, "PBEsol": -0.86, "RPBE": -1.44}, "at_this_coverage": {"r²SCAN": {"J_m2": -0.33, "percent_of_the_clean_work": -6.9}}, "agreement": "The methods agree on the sign. In r²SCAN, PBEsol and RPBE it lowers the work of separation of the interface. They span 0.59 eV, or 41% of the largest."}, "notes_on_the_results": {"doubts": ["In r²SCAN, on the faces, the cell without the guest is magnetic, which may be an artefact.", "The clean WSi2 parts more easily within itself, so this isn't where the joint would break, and its own atoms may also gain by staying on the other face."]}}, "structure": {"about": "The lowest form at the interface, relaxed in r²SCAN, in Å, from the guest outwards. The interface is normal to z.", "cell": [[9.029, 0.0, 0.0], [4.46, 7.851, 0.0], [-0.123, 0.212, 24.719]], "atoms": "P 0.00 0.00 0.00; W 1.17 0.65 -2.05; Ta 0.04 -0.25 2.46; Si -1.10 -0.66 -2.15; Si 0.02 -2.54 0.25; W 0.02 2.55 0.16; W -2.21 -1.31 0.14; Si -2.28 1.25 0.28; W 2.32 -1.31 0.17; Si 2.38 1.29 0.33; Si -1.11 1.98 -2.09; Si 1.20 -1.97 -2.09; Ta 1.48 2.37 2.58; Ta -1.57 2.35 2.56; Ta -2.97 -0.30 2.61; Ta 2.97 -0.32 2.64; W -3.34 0.67 -2.08; W -1.07 -3.25 -2.10; Si 1.15 3.26 -2.07; Si 3.44 -0.63 -2.06; Ta 1.43 -2.93 2.52; Ta -1.40 -2.94 2.54; N -1.49 0.58 4.01; N 1.48 0.57 4.02; Si 0.06 0.02 -4.36; Si -3.31 -1.94 -2.14; Si 3.43 1.98 -2.04; N 0.02 -2.04 4.00; Si -4.47 0.06 0.43; Si -2.25 -3.91 0.25; Si -2.24 1.31 -4.35; W -2.20 -1.30 -4.38; W 0.03 2.62 -4.35; Si 0.05 -2.62 -4.36; N -0.03 3.17 3.98; W 2.31 -1.30 -4.35; Si 2.29 1.32 -4.37; Si -4.44 -2.55 -0.03; W 4.56 2.77 0.15; N -2.99 -2.06 3.98; N 3.01 -2.06 3.99; Ta 0.00 -0.31 5.42; Ta 4.49 2.16 2.66; Ta -4.53 -2.91 2.47; N 3.00 3.17 4.02; Ta 1.49 2.31 5.43; Ta -1.53 2.31 5.43; N 4.50 0.50 4.09; Ta -3.01 -0.32 5.44; Ta 3.01 -0.32 5.46; Si -2.17 -3.91 -4.35; Si 4.57 0.02 -4.35; Ta -1.49 -2.93 5.41; Ta 1.52 -2.93 5.42; W 1.17 0.66 -6.63; Si -1.09 -0.66 -6.65; Si -4.46 -2.62 -4.37; W -5.58 -3.27 -2.10; W 4.54 2.63 -4.35; Si 5.67 3.29 -2.07; Si -1.08 1.98 -6.63; Si 1.19 -1.95 -6.62; N -1.50 0.56 6.86; N 1.50 0.56 6.87; N 0.01 -2.05 6.85; Ta 4.49 2.30 5.46; W -3.34 0.66 -6.62; W -1.06 -3.26 -6.63; Si 1.15 3.28 -6.63; Si 3.42 -0.65 -6.62; N -0.03 3.17 6.85; Ta -4.50 -2.93 5.40; Si -6.59 -3.92 0.27; Si -3.31 -1.96 -6.65; Si 3.43 1.98 -6.64; N -3.00 -2.06 6.84; N 3.02 -2.06 6.86; N 5.97 3.18 4.02; N 2.98 3.17 6.86; N 4.50 0.55 6.89; Ta 0.00 -0.32 8.29; Ta 1.49 2.30 8.29; Ta -1.52 2.30 8.31; Ta -3.01 -0.31 8.28; Ta 3.01 -0.31 8.33; Ta -1.49 -2.93 8.26; Si -6.69 -3.91 -4.38; Si 0.04 0.01 -8.92; Ta 1.52 -2.93 8.30; Si -2.25 1.30 -8.86; W -5.57 -3.26 -6.63; W -2.19 -1.31 -8.91; W 2.30 -1.30 -8.89; W 0.04 2.64 -8.90; Si 2.28 1.32 -8.92; Si 0.07 -2.62 -8.93; Si 5.65 3.27 -6.64; N 6.00 3.17 6.88; Ta 4.50 2.30 8.31; N -1.48 0.56 9.71; Ta -4.51 -2.93 8.26; N 1.49 0.56 9.75; N 0.00 -2.08 9.70; Si 4.58 0.01 -8.86; Si -2.17 -3.91 -8.95; Si 2.33 -3.91 -8.92; N -0.02 3.16 9.70; N -3.05 -2.03 9.63; Si -4.44 -2.61 -8.93; W 4.55 2.61 -8.89; N 3.02 -2.07 9.74; N 2.99 3.19 9.70; N 4.52 0.56 9.74; Ta 0.02 -0.37 11.17; Si -1.13 1.94 -10.95; W 1.12 0.68 -11.16; Si -1.17 -0.62 -11.27; Si 1.23 -1.87 -11.25; Ta 1.54 2.27 11.15; Ta -2.98 -0.29 11.12; Si 3.48 -0.66 -10.96; Ta -1.61 -2.86 11.05; Ta -1.47 2.31 11.24; Ta 3.02 -0.35 11.25; W -3.38 0.65 -11.14; W -0.94 -3.32 -11.15; Ta 1.48 -3.01 11.20; Si 1.12 3.34 -11.30; N 6.01 3.18 9.72; Si 3.39 1.92 -11.24; Si -3.27 -1.99 -11.41; Ta 4.53 2.38 11.17; Ta -4.51 -2.96 11.09; W -5.59 -3.24 -11.17; Si 5.72 3.20 -11.26"}, "run_times": ["relaxations with the learned potential PET-MAD, which propose the guest's sites, 3 runs (81 to 135 atoms): 62 to 195 s each on 16 vCPUs (AMD EPYC, Intel Xeon).", "r²SCAN relaxation, 15 runs (81 to 135 atoms): 34 to 648 s each on 8 vCPUs (AMD EPYC, Intel Xeon).", "r²SCAN single point, with a search for lower electronic states, in the DFT code, 4 runs (81 atoms): 182 to 464 s each on 8 vCPUs (AMD EPYC).", "PBEsol stresses of the perfect crystal, for its lattice, in the DFT code (3 atoms): 22 s on 16 vCPUs (AMD EPYC).", "PBEsol single point, with a search for lower electronic states, in the DFT code, 4 runs (81 atoms): 87 to 512 s each on 8 vCPUs (AMD EPYC, Intel Xeon).", "RPBE stresses of the perfect crystal, for its lattice, in the DFT code (3 atoms): 25 s on 16 vCPUs (AMD EPYC).", "RPBE single point, with a search for lower electronic states, in the DFT code, 4 runs (81 atoms): 106 to 252 s each on 8 vCPUs (AMD EPYC).", "r²SCAN single point, with a search for lower electronic states, in the DFT code, 9 runs (135 atoms): 621 to 4,073 s each on 16 vCPUs (AMD EPYC, Intel Xeon).", "PBEsol single point, with a search for lower electronic states, in the DFT code, 5 runs (135 to 432 atoms): 23 to 68 s each on one H100.", "PBEsol single point, with a search for lower electronic states, in the DFT code, 2 runs (135 atoms): 25 to 65 s each on one H200.", "RPBE single point, with a search for lower electronic states, in the DFT code, 5 runs (135 to 432 atoms): 25 to 69 s each on one H100.", "RPBE single point, with a search for lower electronic states, in the DFT code, 2 runs (135 atoms): 36 to 62 s each on one H200.", "r²SCAN relaxation, in which at least one calculation stopped for want of memory, 3 runs: 601 to 1,069 s each on 8 vCPUs (AMD EPYC, Intel Xeon).", "r²SCAN relaxation (135 atoms): 15 s on one H200.", "r²SCAN relaxation, 3 runs (135 to 432 atoms): 13 to 18 s each on one H100.", "r²SCAN single point, with a search for lower electronic states, in the DFT code (135 atoms): 140 s on one H200.", "r²SCAN single point, with a search for lower electronic states, in the DFT code, 4 runs (135 to 432 atoms): 42 to 148 s each on one H100."]}